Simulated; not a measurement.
{"subject": "Segregation of S in place of Sc to the coincidence interface of Al3Sc(111) with Ti-terminated TiN(111)", "series": ["Guests in place of Sc at the coincidence interface of Al3Sc(111) with Ti-terminated TiN(111), in which the guest changes", "S in place of Sc at the interfaces of Al3Sc (L12), in which the other material or the faces that meet changes"], "method": "Plane-wave PAW r²SCAN, at a cutoff of 510 eV, with no spin–orbit coupling, zero-point energy or entropy. The periodic cell has 156 sites and one guest for every 0.87 nm² of the interface, 10.0 Å from its images. Its size is fixed, and its second interface, whose atoms are held, is 14.3 Å away across the Al3Sc. The learned potential PET-MAD proposed forms at the interface from 24 starts. r²SCAN relaxed 1 of those forms, mostly the likeliest to be lowest. The perfect crystal, in a cell of 108 sites, was searched likewise. Throughout, the perfect crystal included, the guest replaces one Sc atom. It may prefer another sort of site, which isn't compared here. A guest beside a vacancy wasn't tried, and a large one may lie lower there. Nor was it tried on the sites of the TiN or inside that, where it may lie lower. Relaxations ran to 0.015 eV/Å, looser than the program's default, on 4 k-points with a Gaussian smearing of 0.25 eV. Each energy is a single point on 28 k-points, at a smearing of 0.15 eV, with a search for lower electronic states, extrapolated to no smearing. In those the program solves a few k-points and interpolates to the rest, which isn't its default, and the search's trials take a coarser mesh. The other cells' meshes are about as dense. The other methods are such single points on r²SCAN's lowest structures, scaled to their own volume of Al3Sc: PBEsol (480 eV, lengths × 0.9961) and RPBE (480 eV, lengths × 1.0128). Neighbours are an element's atoms up to 1.25 times as far as its nearest. A segregation energy is a form's energy less that of the guest's lowest form in the perfect crystal, so a negative one means that the interface binds it. Whether the guest would dissolve or precipitate isn't tested.", "known_errors": "In our tests on 6 cases at interfaces, twice the area moved the lowest segregation energy by 0.04 eV on average (8% of the mean size, and at most 0.11 eV), and the change in the work of separation by 0.07 eV on average (8% of the mean size, and at most 0.18 eV). Harder searches on other potentials found a form over 0.05 eV lower, in the bulk or at the interface, in none of 20 random cases, and on the faces in 4 of 20. None of those tests had a compound wire or SiO2. ", "lab_check": "Too few measurements could be compared to pass or fail our segregation energies at interfaces. Against the only one, a loosely measured enthalpy at Al's interface with Al₂O₃, r²SCAN bound the guest too weakly, by 57% of the measured size.", "clean_interface": {"method": "r²SCAN", "surface_cells_of_wire_and_partner": [1, 4], "angle_between_their_shortest_lattice_vectors_deg": 0.0, "wire_strain_percent": 0, "partner_principal_strains_percent": [-3.4, -3.4], "wire_thickness_A": 14.3, "partner_thickness_A": 9.7, "wire_atoms_in_a_full_layer": 12, "wire_atoms_added_at_the_interface": 0, "wires_outer_layers": [{"atoms": 12, "spacing_from_the_partners_first_layer_A": 2.33}], "pairs_across_the_interface": {"Al-N": {"shortest_A": 3.82}, "Al-Ti": {"shortest_A": 2.82, "within_3.37_A": {"pairs_per_nm2": 31.1, "mean_A": 2.82}}, "Sc-N": {"shortest_A": 4.02}, "Sc-Ti": {"shortest_A": 3.0, "within_3.96_A": {"pairs_per_nm2": 10.4, "mean_A": 3.0}}}, "work_of_separation_J_m2": 3.97, "work_of_parting_one_layer_within_the_wire_J_m2": 2.72, "found_by": "learned potentials' searches over translations and the number of the wire's formula units, with the lowest forms relaxed in r²SCAN. The orientation and termination were chosen, and the interface was kept sharp."}, "in_the_perfect_crystal": [{"form": "in place of Sc", "r²SCAN": {"site_without_the_guest": {"neighbours": "12 Al at a mean 2.89 Å", "Voronoi_volume_A3": 17.1}, "guest_off_that_site_A": 1.25, "guest_to_neighbours_A": {"Al": [2.34, 2.35, 2.35, 2.35], "Sc": [2.81]}, "guest_Voronoi_volume_A3": 16.5, "largest_move_of_the_host_A": 0.17, "guest_Bader_charge_e": -2.08, "guest_Hirshfeld_moment_muB": 0.0}, "PBEsol": {"guest_Hirshfeld_moment_muB": 0.0}, "RPBE": {"guest_Hirshfeld_moment_muB": 0.0}}], "at_the_interface": [{"form": "in place of Sc, 0.6 Å from the plane", "such_places_per_nm2": 3.46, "r²SCAN": {"site_without_the_guest": {"neighbours": "9 Al at a mean 2.88 Å and 3 Ti at a mean 3.00 Å", "Voronoi_volume_A3": 17.4}, "guest_off_that_site_A": 0.73, "guest_to_neighbours_A": {"Ti": [2.4, 2.4, 2.4], "Al": [2.94, 2.94, 2.94, 2.94, 2.94, 2.94, 3.32, 3.32, 3.32]}, "guest_Voronoi_volume_A3": 16.2, "largest_move_of_the_host_A": 0.14, "guest_Bader_charge_e": -1.44, "guest_Hirshfeld_moment_muB": 0.0, "segregation_energy_eV": -2.22}, "PBEsol": {"guest_Hirshfeld_moment_muB": 0.0}, "RPBE": {"guest_Hirshfeld_moment_muB": 0.0}}], "lowest_form": {"segregation_energy_eV": {"r²SCAN": -2.22, "PBEsol": -2.31, "RPBE": -2.03}, "agreement": "The methods agree on the sign. In r²SCAN, PBEsol and RPBE the interface binds the guest. They span 0.28 eV, or 12% of the largest."}, "cohesion": {"method": "The cell is parted between its two materials by 13 Å of vacuum, with a dipole correction, and relaxed. The change in the work of separation is the guest's energy on the faces less that in its lowest form at the interface (Rice and Wang's measure), so a positive one strengthens it and a negative one embrittles it. This is ideal brittle parting, with no plasticity, and it matters only as far as the guest gathers there. r²SCAN relaxed 5 forms on the faces, all but one from the potential. The two materials stay joined at the cell's second interface.", "lab_check": "This sort missed its lab check, of the sign of a guest's effect on adhesion. With the guest in the lowest form that counted on either face, r²SCAN (in some cases r²SCAN+rVV10) had the right sign in 12 of 13 cases where it lowers a measured adhesion, and in 6 of 11 where it raises one (3 of 11 before we found values on oxides' faces unsound, and stopped counting them). With the guest kept on the wire's face those were 9 of 13 and 9 of 11. Most of the measurements are loose, and a bare face can be far more reactive than a real one.", "doubts": ["Some of these results are doubtful; see the notes after them."], "with_the_guest_on_the_face_of_the_wire": {"form": "0.8 Å beyond the outermost plane of the face of Al3Sc, with one Sc site left empty 3.6 Å away", "r²SCAN": {"site_without_the_guest": {"neighbours": "9 Al at a mean 2.88 Å"}, "guest_off_that_site_A": 3.61, "guest_to_neighbours_A": {"Al": [2.35, 2.36, 2.36], "Sc": [3.16, 3.33, 3.33]}, "largest_move_of_the_host_A": 0.64, "guest_Bader_charge_e": -1.7, "guest_Hirshfeld_moment_muB": 0.0, "change_in_work_function_eV": -0.2, "segregation_energy_eV": -2.22}, "PBEsol": {"guest_Hirshfeld_moment_muB": 0.0}, "RPBE": {"guest_Hirshfeld_moment_muB": 0.0}, "change_in_work_of_separation_eV_per_guest": {"r²SCAN": 0.0, "PBEsol": 0.54, "RPBE": 0.16}, "at_this_coverage": {"r²SCAN": {"J_m2": 0.0, "percent_of_the_clean_work": 0.0}}, "agreement": "In PBEsol and RPBE it raises the work of this parting, which isn't the easiest. In r²SCAN the value is within 0.05 eV of zero. They span 0.54 eV, or 100% of the largest."}, "with_the_guest_on_the_face_of_the_other_material": {"form": "1.8 Å beyond the outermost plane of the face of TiN, with one Sc site left empty on the other face", "r²SCAN": {"site_without_the_guest": {"neighbours": "9 Al at a mean 2.88 Å"}, "guest_to_neighbours_A": {"Ti": [2.42, 2.42, 2.42]}, "largest_move_of_the_host_A": 0.14, "guest_Bader_charge_e": -1.21, "guest_Hirshfeld_moment_muB": 0.12, "change_in_work_function_eV": 0.13, "segregation_energy_eV": -3.72}, "PBEsol": {"guest_Hirshfeld_moment_muB": 0.05}, "RPBE": {"guest_Hirshfeld_moment_muB": 0.08}, "change_in_work_of_separation_eV_per_guest": {"r²SCAN": -1.5, "PBEsol": -1.07, "RPBE": -1.32}, "at_this_coverage": {"r²SCAN": {"J_m2": -0.28, "percent_of_the_clean_work": -7.0}}, "agreement": "The methods agree on the sign. In r²SCAN, PBEsol and RPBE it lowers the work of separation of the interface. They span 0.43 eV, or 29% of the largest."}, "notes_on_the_results": {"doubts": ["In r²SCAN, PBEsol and RPBE, on the faces, the cell without the guest is magnetic, and the guest can change its moments.", "The clean Al3Sc parts more easily within itself, so this isn't where the joint would break, and its own atoms may also gain by staying on the other face."]}}, "structure": {"about": "The lowest form at the interface, relaxed in r²SCAN, in Å, from the guest outwards. The interface is normal to z.", "cell": [[8.669, 5.005, 0.0], [-8.669, 5.005, 0.0], [0.0, 0.0, 23.978]], "atoms": "S 0.00 0.00 0.00; Ti 0.00 1.64 1.75; Ti -1.42 -0.82 1.75; Ti 1.42 -0.82 1.75; Al 1.46 -2.49 -0.56; Al 2.89 -0.02 -0.56; Al -1.46 -2.49 -0.56; Al 1.42 2.51 -0.56; Al -2.89 -0.02 -0.56; Al -1.43 2.51 -0.56; Al 0.00 1.64 -2.88; Al 1.42 -0.82 -2.89; Al -1.42 -0.82 -2.88; N -1.46 0.84 2.92; N 1.46 0.84 2.92; N 0.00 -1.68 2.92; Ti 2.92 1.69 1.70; Ti 0.00 -3.38 1.70; Ti -2.93 1.69 1.70; Ti 0.00 0.00 4.16; N 0.00 3.34 2.92; N -2.89 -1.67 2.92; N 2.89 -1.67 2.91; Sc 0.00 -3.35 -2.99; Sc 2.91 1.68 -2.99; Sc -2.91 1.68 -2.99; Ti -1.44 4.14 1.73; Ti -2.87 -3.32 1.73; Ti 1.44 4.15 1.73; Ti 4.31 -0.83 1.73; Ti 2.87 -3.32 1.73; Ti -4.31 -0.83 1.73; Al 4.27 -2.46 -0.55; Al -4.27 -2.46 -0.55; Al 0.00 4.93 -0.55; Ti -1.44 2.50 4.14; Ti -2.89 0.00 4.14; Ti 1.44 2.50 4.14; Ti 2.89 0.00 4.14; Ti 1.45 -2.50 4.14; Ti -1.45 -2.50 4.14; N 2.89 3.33 2.91; N 4.33 0.84 2.91; N -4.34 0.84 2.91; Al 2.88 -3.31 -3.01; Al -2.88 -3.31 -3.01; Al 1.42 4.15 -3.01; Al 4.30 -0.84 -3.01; Al -1.43 4.15 -3.01; Al -4.31 -0.84 -3.01; Al 1.45 0.83 -5.34; Al -1.45 0.83 -5.34; Al 0.00 -1.67 -5.34; N 0.00 1.67 5.42; N 1.45 -0.84 5.42; N -1.45 -0.84 5.42; Sc 5.78 0.00 -0.74; Sc -5.78 0.00 -0.74; Sc 0.00 3.33 -5.35; Sc 2.89 -1.67 -5.35; Sc -2.89 -1.67 -5.35; N -2.89 1.67 5.42; N 2.89 1.67 5.42; N 0.00 -3.34 5.42; Ti -4.33 2.50 4.14; Ti 4.33 2.50 4.14; Ti 0.00 -5.00 4.14; N 5.77 -1.67 2.91; Ti -1.45 0.83 6.70; Ti 1.45 0.83 6.70; Ti 0.00 -1.67 6.70; Al 2.89 3.33 -5.37; Al 4.33 0.83 -5.38; Al -2.89 3.33 -5.38; Al -4.33 0.83 -5.38; Al 1.44 -4.17 -5.38; Al -1.44 -4.17 -5.38; N -1.44 4.17 5.42; N 1.44 4.17 5.42; N -4.33 -0.83 5.42; N 4.33 -0.83 5.42; N -2.89 -3.34 5.42; N 2.89 -3.34 5.42; Ti -5.78 0.00 4.13; Ti 5.78 0.00 4.13; Ti 0.00 3.33 6.70; Ti 2.89 -1.67 6.70; Ti -2.89 -1.67 6.70; Sc 0.00 0.00 -7.73; N 7.23 0.83 2.91; N -7.23 0.83 2.91; N 0.00 0.00 7.93; Ti 4.34 0.83 6.70; Ti -4.34 0.83 6.70; Al -1.45 2.50 -7.73; Al 1.45 2.50 -7.73; Al 1.44 -2.51 -7.73; Al -2.89 0.00 -7.73; Al 2.89 0.00 -7.73; Al -1.44 -2.51 -7.73; N -1.45 2.50 7.93; N 1.45 2.50 7.93; N -2.89 0.01 7.93; N 2.89 0.01 7.93; N -1.44 -2.51 7.93; N 1.44 -2.51 7.93; Ti 5.78 -1.67 6.70; Ti -5.78 -1.67 6.70; Al 4.33 2.50 -7.73; Al -4.33 2.50 -7.73; Al 0.00 -5.00 -7.73; Ti 0.00 1.66 9.10; Ti -1.44 -0.83 9.10; Ti 1.44 -0.83 9.10; N -4.33 2.50 7.93; N 4.33 2.50 7.93; N 0.00 -5.00 7.93; Sc -5.78 0.00 -7.75; Sc 5.78 0.00 -7.75; Ti -2.89 1.67 9.16; Ti 2.89 1.67 9.16; Ti 0.00 -3.34 9.16; N -5.78 0.00 7.93; N 5.78 0.00 7.93; Ti -7.22 0.83 6.70; Ti 7.22 0.83 6.70; Ti -4.34 -0.83 9.10; Ti 4.34 -0.83 9.10; Al 1.43 -0.83 -10.11; Al -1.43 -0.83 -10.11; Al 0.00 1.64 -10.11; Sc -2.89 1.67 -10.13; Sc 2.89 1.67 -10.13; Sc 0.00 -3.34 -10.13; Ti -5.78 1.66 9.10; Ti 5.78 1.66 9.10; Al -4.35 -0.83 -10.11; Al 4.35 -0.83 -10.11; Al -1.40 0.81 11.39; Al 1.40 0.81 11.39; Al 0.00 -1.62 11.39; Ti -7.22 -0.83 9.10; Ti 7.22 -0.83 9.10; Al -5.78 1.64 -10.11; Al 5.78 1.64 -10.11; Sc 0.00 3.33 11.58; Sc -2.89 -1.67 11.58; Sc 2.89 -1.67 11.58; Al -4.38 0.81 11.39; Al 4.38 0.81 11.39; Al -7.21 -0.83 -10.11; Al 7.21 -0.83 -10.11; Al -5.78 -1.62 11.39; Al 5.78 -1.62 11.39; Al -7.18 0.81 11.39; Al 7.18 0.81 11.39"}, "run_times": ["relaxations with the learned potential PET-MAD, which propose the guest's sites, 3 runs (108 to 156 atoms): 122 to 286 s each on 16 vCPUs (AMD EPYC).", "r²SCAN relaxation, 5 runs (108 to 156 atoms): 79 to 367 s each on 8 vCPUs (AMD EPYC).", "r²SCAN single point, with a search for lower electronic states, in the DFT code, 2 runs (108 atoms): 355 to 375 s each on 8 vCPUs (AMD EPYC).", "PBEsol stresses of the perfect crystal, for its lattice, in the DFT code (4 atoms): 5 s on 16 vCPUs (AMD EPYC).", "PBEsol single point, with a search for lower electronic states, in the DFT code, 2 runs (108 atoms): 85 to 137 s each on 8 vCPUs (AMD EPYC).", "RPBE stresses of the perfect crystal, for its lattice, in the DFT code (4 atoms): 5 s on 16 vCPUs (AMD EPYC).", "RPBE single point, with a search for lower electronic states, in the DFT code, 2 runs (108 atoms): 108 to 166 s each on 8 vCPUs (AMD EPYC).", "r²SCAN single point, with a search for lower electronic states, in the DFT code, 3 runs (156 atoms): 36 to 149 s each on one H200.", "r²SCAN single point, with a search for lower electronic states, in the DFT code (156 atoms): 526 s on 16 vCPUs (AMD EPYC).", "PBEsol single point, with a search for lower electronic states, in the DFT code (156 atoms): 360 s on 16 vCPUs (AMD EPYC).", "PBEsol single point, with a search for lower electronic states, in the DFT code, 3 runs (156 atoms): 19 to 58 s each on one H200.", "RPBE single point, with a search for lower electronic states, in the DFT code (156 atoms): 303 s on 16 vCPUs (AMD EPYC).", "RPBE single point, with a search for lower electronic states, in the DFT code, 3 runs (156 atoms): 28 to 59 s each on one H200.", "r²SCAN relaxation, 4 runs (156 atoms): 25 to 31 s each on one H200.", "r²SCAN relaxation, 2 runs (156 atoms): 633 to 1,176 s each on 16 vCPUs (Intel Xeon).", "r²SCAN relaxation, 2 runs (156 atoms): 23 s each on one H100.", "r²SCAN single point, with a search for lower electronic states, in the DFT code (156 atoms): 103 s on one H100.", "PBEsol single point, with a search for lower electronic states, in the DFT code (156 atoms): 55 s on one H100.", "RPBE single point, with a search for lower electronic states, in the DFT code (156 atoms): 65 s on one H100."]}